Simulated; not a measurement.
{"formula": "Mg2Ir12Si7", "space_group": "P-6", "property": "orbital make-up of the electronic states", "method": {"name": "r²SCAN, with Löwdin's projections of the states", "program": "our DFT code", "known_error": "In our tests on 61 crystals, our DFT code and VASP agreed within 0.05 eV on a centre and 1 point on a share nine times in ten, but another choice of orbitals often changes a share by 10 to 60% of itself, and typically moves a centre by 0.1 eV, or by 0.3 for an early metal's d and 0.7 for a metal's p."}, "notes": ["Our DFT code projects the states on free atoms' orbitals, made orthogonal by Löwdin's method, and our own script averages over energy, so counts and shares are approximate.", "A shell's centre is the mean energy of the middle 80% of its filled states, over all its element's atoms, and its marks are the means around their 10% and 90% points. Its count includes its share of the bonds, so a formally empty shell has one too.", "Energies are from the Fermi level, and states are counted down to −12 eV, or −17 for Si 3p. A shell may have gaps between its marks, so its centre is a mean and needn't be a level. Weight in a distant band can pull a mark far out, and the centre too.", "Densities of states are of both spins, and are converged to about 5%, except beside narrow peaks and in dips. Those at the Fermi level are averaged over about 0.1 eV, so beside a steep edge they take in its tail.", "The rest of the states lies in shells that aren't named, such as most elements' outer s, or in no orbital, as between the atoms. Most metals' empty p shells aren't projected on, so their neighbours' counts and shares take in part of that weight.", "These states are calculated without spin–orbit coupling, which would split Ir 5d."], "values": {"filled_shells": {"Ir 5d": {"electrons_per_atom": 8.1, "centre_eV": -3.45, "lower_mark_eV": -6.5, "upper_mark_eV": -1.1}, "Si 3p": {"electrons_per_atom": 2.9, "centre_eV": -5.03, "lower_mark_eV": -7.5, "upper_mark_eV": -1.6}}, "states_at_the_fermi_level_per_eV_per_atom": 0.25, "mean_states_per_eV_per_atom_in_ranges_from_the_fermi_level": {"−1.5 to 0 eV": 0.66, "−0.3 to 0 eV": 0.35, "0 to 0.3 eV": 0.38, "0 to 1.5 eV": 0.33}, "shares_at_the_fermi_level_percent": {"Ir 5d": 72, "Si 3p": 15, "the rest": 13}, "states_at_the_fermi_level_per_eV_per_atom_of_its_element": {"Ir 5d": 0.31, "Si 3p": 0.11}}, "structure": {"cell": {"a": 9.589, "c": 3.842}, "sites": [["Mg", "1a", 0, 0, 0], ["Mg", "1d", "1/3", "2/3", 0.5], ["Ir", "3j", 0.1059, 0.3996, 0], ["Ir", "3j", 0.3927, 0.217, 0], ["Ir", "3k", 0.0537, 0.7778, 0.5], ["Ir", "3k", 0.5364, 0.107, 0.5], ["Si", "1e", "2/3", "1/3", 0], ["Si", "3j", 0.0806, 0.6273, 0], ["Si", "3k", 0.2592, 0.0448, 0.5]], "relaxed_in": "r²SCAN", "starting_structure": "a calculated one from the Alexandria database"}, "ground_state": {"method": "r²SCAN", "program": "our DFT code", "energy_above_hull_meV_per_atom": 24, "magnetic_order": "none"}, "notes_on_the_results": {"notes": ["Within 1.5 eV of the Fermi level the density of states, per eV and atom and averaged over about 0.1 eV, is highest (1.13) at −1.25 eV. Within 1.5 eV of the Fermi level it is lowest (0.087) at +0.65 eV."]}, "run_times": {"this_property": ["Our DFT code, r²SCAN single point with density of states (21 atoms, 225 k-points, 1,088-point k-mesh for the density of states): 83 s on 16 vCPUs (AMD EPYC)."]}}